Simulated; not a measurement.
{"formula": "La2TiRh4As3", "space_group": "P-4m2", "property": "Bader charges", "method": {"name": "r²SCAN, with Bader's analysis of the density", "program": "our DFT code", "known_error": "In our tests on over 100 crystals, our DFT code's and VASP's mean charges of an element differed by 0.01 e in the median, and by about 0.3 e at most, in perchlorates, where our DFT code's match a calculation with all the electrons."}, "notes": ["Sites are numbered by element in the order of the structure's list, and are given only where an element's atoms differ by 0.05 e or more.", "A Bader charge is not an oxidation state: in a salt it's usually smaller, and in an alloy it also counts how the atoms share the space.", "Our own script averages the atoms' charges, and gives any maximum of the density on a bond between two like atoms of a non-metal or metalloid to those atoms.", "Electrons between the atoms, as in an electride, count as an atom's unless the density has a maximum there."], "values": {"mean_charges_e": {"La": 1.53, "Ti": 1.29, "Rh": -0.71, "As": -0.5}, "charges_of_unlike_sites_e": {"Rh1": -0.38, "Rh2": -0.36, "Rh3": -1.06, "As1": -0.61, "As2": -0.44}, "mean_basin_volumes_Å3": {"La": 20.6, "Ti": 11.2, "Rh": 19.3, "As": 18.5}}, "structure": {"cell": {"a": 4.164, "c": 10.68}, "sites": [["La", "2g", 0, 0.5, 0.257], ["Ti", "1a", 0, 0, 0], ["Rh", "1c", 0.5, 0.5, 0.5], ["Rh", "1d", 0, 0, 0.5], ["Rh", "2g", 0, 0.5, 0.8666], ["As", "1b", 0.5, 0.5, 0], ["As", "2g", 0, 0.5, 0.6345]], "relaxed_in": "r²SCAN", "starting_structure": "a calculated one from the Alexandria database"}, "ground_state": {"method": "r²SCAN", "program": "our DFT code", "energy_above_hull_meV_per_atom": 100, "magnetic_order": "none"}, "run_times": {"this_property": ["Our DFT code, r²SCAN single point with Bader charges (10 atoms, 486 k-points): 76 s on 4 vCPUs (Intel Xeon)."]}}